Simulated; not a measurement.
{"formula": "Sr2Pt", "space_group": "Pnnm", "property": "plasma frequency and Fermi velocity", "method": {"name": "r²SCAN", "program": "The DFT code and BoltzTraP2 26.3.1", "known_error": "In our tests on 28 metals, its plasma frequencies missed the measured ones by 13% in the median and were mostly too high, most of all in the magnets Fe and FeSn, at 1.7 and 2.6 times the measured."}, "notes": ["BoltzTraP2 interpolated the bands from 2715 irreducible k-points. The sums over the Fermi surface are at 300 K, without spin–orbit coupling. The plasma frequency is Drude's, unscreened. All electrons are taken to have one mean free path λ, which isn't calculated. Correlations that make electrons heavier are left out."], "structure": {"cell": {"a": 7.066, "b": 7.149, "c": 4.477}, "sites": [["Sr", "4g", 0.2764, 0.3221, 0], ["Pt", "2a", 0, 0, 0]], "relaxed_in": "r²SCAN", "starting_structure": "a calculated one from the Alexandria database"}, "values": {"plasma_frequency_eV": 1.52, "rms_fermi_velocity_1e5_m_per_s": 3.55, "resistivity_times_mean_free_path_1e-16_ohm_m2": 85.8, "lowest_plasma_frequency_eV": 1.41, "highest_plasma_frequency_eV": 1.68, "resistivity_times_mean_free_path_along_best_axis_1e-16_ohm_m2": 82.4, "resistivity_times_mean_free_path_along_worst_axis_1e-16_ohm_m2": 88.7}, "ground_state": {"method": "r²SCAN", "program": "dft", "energy_above_hull_meV_per_atom": 12, "magnetic_order": "none"}, "notes_on_the_results": {"notes": ["The plasma frequency is 1.68 eV along c, 1.45 along b and 1.41 along a, with a root mean square of 1.52. On their own k-mesh, these sums have 0.26 states per eV and atom at the Fermi level.", "The resistivity times λ is 82.4 × 10⁻¹⁶ Ω m² along c, 86.5 along a and 88.7 along b, with a harmonic mean of 85.8.", "The remaining notes are on the crystal's structure and ground state.", "The crystal lies 12 meV per atom above another structure of this formula, one from Alexandria in space group Fm-3m."]}, "run_times": {"this_property": ["r²SCAN single point with band energies (6 atoms, 192 k-points, bands at 69 k-points): 21 s on 4 vCPUs (AMD EPYC).", "r²SCAN single point with band energies, 9 runs (6 atoms, 192 k-points): from 8 s (bands at 168 k-points) to 25 s (bands at 1,358 k-points) on 16 vCPUs (AMD EPYC), summing to 2.1 min.", "BoltzTraP2, band interpolation and Boltzmann transport, 5 runs (6 atoms, 4 bands): from 3 s (69 irreducible k-points) to 44 s (2,715 irreducible k-points) on 4 vCPUs (AMD EPYC), summing to 61 s.", "Together these used 39 vCPU-minutes."]}}